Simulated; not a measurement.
{"formula": "LaY3", "space_group": "Cmcm", "property": "Bader charges", "method": {"name": "r²SCAN, with Bader's analysis of the density", "program": "our DFT code", "known_error": "In our tests on over 100 crystals, our DFT code's and VASP's mean charges of an element differed by 0.01 e in the median, and by about 0.3 e at most, in perchlorates, where our DFT code's match a calculation with all the electrons."}, "notes": ["Sites are numbered by element in the order of the structure's list, and are given only where an element's atoms differ by 0.05 e or more.", "A Bader charge is not an oxidation state: in a salt it's usually smaller, and in an alloy it also counts how the atoms share the space.", "Our own script averages the atoms' charges, and gives any maximum of the density on a bond between two like atoms of a non-metal or metalloid to those atoms.", "Electrons between the atoms, as in an electride, count as an atom's unless the density has a maximum there."], "caution": "The crystal's structure or ground state is in some doubt; see the notes after the results.", "structure": {"cell": {"a": 7.385, "b": 12.817, "c": 5.911}, "sites": [["La", "4c", 0, 0.0836, 0.25], ["Y", "4c", 0, 0.584, 0.25], ["Y", "8g", 0.2513, 0.8314, 0.25]], "relaxed_in": "r²SCAN", "starting_structure": "a calculated one from the Alexandria database"}, "values": {"mean_charges_e": {"La": 0.0, "Y": 0.06}, "charges_of_unlike_sites_e": {"Y1": 0.14, "Y2": 0.03}, "mean_basin_volumes_Å3": {"La": 37.1, "Y": 33.6}, "electrons_outside_the_atoms_per_formula_unit": 0.19}, "ground_state": {"method": "r²SCAN", "program": "our DFT code", "energy_above_hull_meV_per_atom": 26, "magnetic_order": "ferromagnetic", "kind_of_order_is_decided_in_this_method": false}, "notes_on_the_results": {"notes": ["The density has maxima away from the nuclei, whose 0.19 electrons per formula unit belong to no atom.", "The remaining notes are on the crystal's structure and ground state.", "The magnetic order is undecided, since the lowest states are too close to rank with confidence. DFT often gives a metal weak moments that the real one lacks, so this one's may not be real."]}, "run_times": {"this_property": ["Our DFT code, r²SCAN single point with Bader charges (8 atoms, 360 k-points, spin-polarised): 72 s on 16 vCPUs (Intel Xeon)."]}}